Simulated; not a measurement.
{"material": "SnP₃ on 6H-SiC(000-1)", "family": "contacts to silicon carbide", "design": {"semiconductor": "6H-SiC", "face": "(000-1)", "contact": "SnP3"}, "name": "SnP₃ on 6H-SiC(000-1)", "semiconductor": "6H-SiC", "semiconductor_face": "(000-1)", "contact": "SnP3", "contact_structure": "relaxed from COD 1527463", "contact_space_group": "R-3m", "spin": "none, so any magnetic order is left out", "terminating_element": null, "segregated_element": null, "method": "Periodic cells of alternating semiconductor and contact, each with two interfaces and its own orientation of the contact, which takes the strain. The learned potential PET-MAD chose each cell's endings and arrangement. Our DFT code then relaxed all but the semiconductor's middle in r²SCAN (PAW, 480 eV). A barrier joins r²SCAN's Fermi level to the bulk's HSE06 band edges through the electrostatic potential in that middle, with spin–orbit coupling in the valence edge. It is the named face's, and the interface energy is the mean of that face's and the opposite one's. The interface energy is against the bulk semiconductor and the strained contact, whose strain energy is the learned potential's, at the chemical potentials given, which are in the middle of any range that is left free, and against the pure element for any added atoms. That with no reservoir has each cell at the potentials that favour it least, of those that the two crystals allow. A relaxation has settled once its forces are under 0.12 eV/Å and the next step promises under 0.03 eV, or once they are under 0.35 eV/Å and two steps have gained under 0.03 eV.", "check_against_measurements": {"summary": "This method failed its comparison with measurements on such contacts. Against 8 published barriers of cleanly laid or reacted contacts on bare 6H-SiC, it was 0.39 eV off (root mean square), and 0.18 eV too high on average. Seven more, on oxygen-covered 3C-SiC, were 0.71 eV too low. Over all 15, the difference between two contacts was 0.51 eV off, which is worse than the 0.41 eV of predicting none, and had the right sign in only 12 of 23 pairs that differ by 0.2 eV or more. Most compounds, and interface energies, are unchecked. The calculated gaps are 0.11 to 0.14 eV under the measured ones in Hara's thesis (Kyoto University). So these values are this method's, and aren't known to be a real contact's.", "properties": {}}, "notes": ["with one cell, the barrier is that of the arrangement found, and another search could give a different one", "on this polar face the barrier is rough, as the potential's slope in the semiconductor's middle is followed in a straight line to the face", "every interface is clean and at 0 K; the search lets the outer 3 to 4 Å of each crystal mix, which for a reactive metal can take up most or all of the contact, as that may be only 11 Å thick", "the search is short and can miss the lowest arrangement, and the barriers have no image lowering or band bending", "the k-mesh is shifted to leave out the zone's centre, so states at a band's very edge aren't sampled; a negative barrier means that the Fermi level lies in the band, and its size is rough", "VASP supplied the band edges' small steps from the k-mesh to the true extrema, and the spin–orbit shift", "the search could add or remove outer atoms, so the element that meets the contact needn't be the one that usually ends this face"], "electron_barrier_eV": 0.71, "hole_barrier_eV": 2.2, "hse06_band_gap_eV": 2.91, "interface_energy_J_per_m2": 1.61, "interface_energy_with_no_reservoir_J_per_m2": 1.93, "values_are": "means over the cells", "cells_without_a_result": 0, "barrier_standard_error_eV": 0.27, "barrier_standard_error_is": "from the 0.27 eV by which such a contact's cells usually scatter", "chemical_potentials_against_the_elements_eV": {"Si": -0.36, "C": -0.36, "Sn": -0.11, "P": -0.04}, "cells": [{"contact_face": "(11-23)", "contact_strains_percent": [4.7, -5.3], "area_angstrom2": 65.6, "formula": "C64P31Si71Sn11", "electron_barrier_eV": 0.71, "hole_barrier_eV": 2.2, "interface_energy_J_per_m2": 1.61, "rough_electron_barrier_at_the_opposite_face_eV": 0.45, "k_mesh": [6, 2, 1], "largest_force_eV_per_angstrom": 0.08, "relaxation_settled": true, "thickest_mixed_layer_angstrom": 0.2, "contact_atoms": 42, "contact_atoms_over_3.6_angstrom_from_the_semiconductors": 28, "structure_from_the_learned_potential": {"lattice_angstrom": [[4.615, 2.664, 0.0], [-6.153, 10.658, 0.0], [-3.846, 4.671, 36.507]], "species": ["P", "Sn", "P", "P", "Sn", "P", "Sn", "Sn", "P", "P", "P", "P", "P", "Si", "Si", "Si", "Si", "Si", "Si", "Si", "Si", "C", "C", "C", "C", "C", "C", "C", "C", "Si", "Si", "Si", "Si", "Si", "Si", "Si", "Si", "C", "C", "C", "C", "C", "C", "C", "C", "Si", "Si", "Si", "Si", "Si", "Si", "Si", "Si", "C", "C", "C", "C", "C", "C", "C", "C", "Si", "Si", "Si", "Si", "Si", "Si", "Si", "Si", "C", "C", "C", "C", "C", "C", "C", "C", "Si", "Si", "Si", "Si", "Si", "Si", "Si", "Si", "C", "C", "C", "C", "C", "C", "C", "C", "Si", "Si", "Si", "Si", "Si", "Si", "Si", "Si", "C", "C", "C", "C", "C", "C", "C", "C", "Si", "Si", "Si", "Si", "Si", "Si", "Si", "Si", "C", "C", "C", "C", "C", "C", "C", "C", "Si", "Si", "Si", "Si", "Si", "Si", "Si", "Si", "C", "C", "C", "C", "C", "C", "C", "C", "Si", "Si", "P", "Si", "Si", "Si", "Si", "Si", "P", "P", "P", "P", "Sn", "Sn", "P", "P", "P", "Sn", "P", "P", "P", "Sn", "P", "P", "P", "P", "Sn", "P", "P", "Sn", "P", "P", "P", "P", "Sn", "P"], "cartesian_positions_angstrom": [[-0.116, 6.557, -16.826], [-2.22, 4.346, -15.798], [-2.859, 10.838, -15.529], [-4.728, 9.663, -15.193], [0.645, 4.866, -14.507], [-3.909, 7.892, -14.068], [-1.473, 9.221, -13.296], [-5.252, 10.625, -12.886], [2.897, 1.87, -12.608], [-0.43, 6.831, -12.619], [-0.38, 2.159, -12.584], [2.174, 4.002, -12.543], [-2.34, 5.709, -12.315], [-1.525, 9.749, -10.501], [-4.655, 9.788, -10.413], [-3.014, 6.979, -10.404], [-1.584, 4.554, -10.378], [3.057, 1.778, -10.353], [-0.044, 1.826, -10.348], [-0.027, 7.065, -10.357], [1.585, 4.414, -10.348], [-3.084, 8.843, -9.921], [-1.549, 11.519, -9.816], [0.003, 8.862, -9.815], [1.553, 6.209, -9.806], [-0.017, 3.615, -9.798], [1.508, 0.903, -9.762], [3.091, 3.54, -9.699], [-1.509, 6.239, -9.604], [-3.075, 8.873, -7.933], [-1.538, 11.534, -7.895], [-0.001, 8.88, -7.891], [1.522, 0.888, -7.862], [-0.003, 3.579, -7.866], [1.546, 6.219, -7.866], [3.08, 3.549, -7.827], [-1.526, 6.228, -7.778], [-3.08, 10.648, -7.294], [-4.607, 7.993, -7.292], [1.527, 2.666, -7.252], [-1.538, 13.304, -7.248], [-1.53, 2.673, -7.25], [-1.544, 8.02, -7.25], [1.53, 7.992, -7.244], [0.02, 5.334, -7.219], [-4.61, 7.996, -5.366], [-3.076, 10.653, -5.366], [-3.082, 5.328, -5.341], [-1.541, 8.009, -5.347], [-1.535, 2.669, -5.343], [0.01, 5.33, -5.33], [0.002, -0.007, -5.346], [1.534, 2.663, -5.346], [-1.538, 11.539, -4.734], [1.541, 0.884, -4.73], [-0.0, 8.889, -4.725], [-3.081, 8.885, -4.727], [1.544, 6.219, -4.714], [-1.538, 6.224, -4.727], [3.077, 3.551, -4.727], [0.002, 3.552, -4.716], [-1.538, 11.546, -2.831], [1.538, 0.888, -2.831], [0.0, 8.882, -2.831], [-3.077, 8.882, -2.831], [1.538, 6.217, -2.831], [-1.538, 6.217, -2.831], [3.077, 3.553, -2.831], [0.0, 3.553, -2.831], [-3.077, 12.434, -2.204], [0.0, 1.776, -2.204], [-1.538, 9.77, -2.204], [-4.615, 9.77, -2.204], [0.0, 7.105, -2.204], [-3.077, 7.105, -2.204], [1.538, 4.441, -2.204], [-1.538, 4.441, -2.204], [-3.077, 12.434, -0.317], [0.0, 1.776, -0.317], [-1.538, 9.77, -0.317], [-4.615, 9.77, -0.317], [0.0, 7.105, -0.317], [-3.077, 7.105, -0.317], [1.538, 4.441, -0.317], [-1.538, 4.441, -0.317], [-4.615, 7.993, 0.307], [-3.077, 10.658, 0.307], [-3.077, 5.329, 0.307], [-1.538, 7.993, 0.307], [-1.538, 2.664, 0.307], [0.0, 5.329, 0.307], [0.0, 0.0, 0.307], [1.538, 2.664, 0.307], [-4.615, 7.993, 2.2], [-3.077, 10.658, 2.2], [-3.077, 5.329, 2.2], [-1.538, 7.993, 2.2], [-1.538, 2.664, 2.2], [0.0, 5.329, 2.2], [0.0, 0.0, 2.2], [1.538, 2.664, 2.2], [-3.077, 12.434, 2.831], [0.0, 1.776, 2.831], [-1.538, 9.77, 2.831], [-4.615, 9.77, 2.831], [0.0, 7.105, 2.831], [-3.077, 7.105, 2.831], [1.538, 4.441, 2.831], [-1.538, 4.441, 2.831], [-3.07, 12.434, 4.703], [0.004, 1.781, 4.707], [-1.537, 9.769, 4.725], [-4.616, 9.767, 4.709], [-0.009, 7.106, 4.718], [-3.083, 7.099, 4.73], [1.537, 4.436, 4.702], [-1.538, 4.438, 4.715], [-1.54, 11.549, 5.356], [1.546, 0.886, 5.316], [-0.007, 8.872, 5.39], [-3.079, 8.884, 5.352], [1.531, 6.209, 5.325], [-1.54, 6.208, 5.368], [3.081, 3.557, 5.321], [0.002, 3.557, 5.36], [1.531, 6.195, 7.186], [3.092, 3.547, 7.189], [1.551, 0.888, 7.183], [-3.093, 8.889, 7.232], [-1.545, 11.561, 7.248], [-1.546, 6.195, 7.258], [0.021, 3.553, 7.25], [-0.016, 8.858, 7.3], [0.019, 0.031, 7.824], [-1.543, 2.647, 7.825], [-0.022, 10.666, 7.861], [1.573, 2.658, 7.81], [-3.068, 5.282, 7.88], [-3.083, 10.67, 7.883], [-1.58, 7.963, 7.902], [0.006, 5.327, 7.918], [4.568, 3.094, 9.676], [1.669, 7.403, 9.687], [-1.455, 2.88, 9.668], [-4.412, 8.032, 9.726], [1.73, 2.377, 9.651], [-2.058, 7.917, 9.734], [-3.126, 10.955, 9.774], [0.186, 5.584, 9.819], [1.709, 4.3, 10.844], [-1.462, 9.741, 10.889], [-4.736, 9.891, 10.907], [-1.681, 6.066, 10.965], [-2.417, 7.642, 13.214], [3.492, 2.454, 13.004], [0.97, 1.5, 13.925], [0.319, 8.062, 13.61], [-4.148, 10.304, 14.572], [-0.795, 4.719, 14.944], [-1.326, 11.732, 14.968], [1.349, 6.284, 14.225], [0.309, 2.449, 15.844], [-0.305, 9.257, 15.877], [3.088, 3.897, 16.179], [-2.42, 7.67, 16.277], [-2.047, 12.683, 16.867], [-1.52, 5.87, 17.248], [-4.13, 11.079, 17.116], [1.186, 7.405, 17.521], [-3.139, 8.734, 18.074], [2.382, 5.086, 18.529], [-0.402, 10.293, 18.498], [0.171, 3.732, 19.201], [0.506, 8.45, 19.372], [0.943, 2.083, 20.528], [-1.776, 7.196, 20.122], [3.716, 3.554, 20.61]]}, "structure_relaxed_in_r2scan": {"lattice_angstrom": [[4.615, 2.664, 0.0], [-6.153, 10.658, 0.0], [-3.873, 4.89, 36.715]], "species": ["P", "Sn", "P", "P", "Sn", "P", "Sn", "Sn", "P", "P", "P", "P", "P", "Si", "Si", "Si", "Si", "Si", "Si", "Si", "Si", "C", "C", "C", "C", "C", "C", "C", "C", "Si", "Si", "Si", "Si", "Si", "Si", "Si", "Si", "C", "C", "C", "C", "C", "C", "C", "C", "Si", "Si", "Si", "Si", "Si", "Si", "Si", "Si", "C", "C", "C", "C", "C", "C", "C", "C", "Si", "Si", "Si", "Si", "Si", "Si", "Si", "Si", "C", "C", "C", "C", "C", "C", "C", "C", "Si", "Si", "Si", "Si", "Si", "Si", "Si", "Si", "C", "C", "C", "C", "C", "C", "C", "C", "Si", "Si", "Si", "Si", "Si", "Si", "Si", "Si", "C", "C", "C", "C", "C", "C", "C", "C", "Si", "Si", "Si", "Si", "Si", "Si", "Si", "Si", "C", "C", "C", "C", "C", "C", "C", "C", "Si", "Si", "Si", "Si", "Si", "Si", "Si", "Si", "C", "C", "C", "C", "C", "C", "C", "C", "Si", "Si", "P", "Si", "Si", "Si", "Si", "Si", "P", "P", "P", "P", "Sn", "Sn", "P", "P", "P", "Sn", "P", "P", "P", "Sn", "P", "P", "P", "P", "Sn", "P", "P", "Sn", "P", "P", "P", "P", "Sn", "P"], "cartesian_positions_angstrom": [[-0.11, 6.5, -17.087], [-2.237, 4.143, -16.016], [-2.811, 10.791, -15.556], [-4.695, 9.615, -15.164], [0.67, 4.626, -14.843], [-3.855, 7.857, -14.071], [-1.424, 9.227, -13.244], [-5.185, 10.647, -12.909], [2.893, 1.86, -12.613], [-0.386, 6.859, -12.598], [-0.422, 2.138, -12.604], [2.159, 3.964, -12.615], [-2.311, 5.749, -12.317], [-1.51, 9.757, -10.507], [-4.65, 9.785, -10.43], [-3.018, 6.98, -10.401], [-1.589, 4.559, -10.385], [3.057, 1.78, -10.354], [-0.05, 1.823, -10.365], [-0.037, 7.086, -10.355], [1.573, 4.422, -10.377], [-3.08, 8.846, -9.906], [-1.55, 11.532, -9.801], [0.006, 8.868, -9.771], [1.546, 6.214, -9.795], [-0.019, 3.611, -9.798], [1.506, 0.907, -9.76], [3.081, 3.548, -9.706], [-1.507, 6.24, -9.587], [-3.078, 8.87, -7.936], [-1.538, 11.538, -7.899], [-0.0, 8.882, -7.882], [1.522, 0.891, -7.872], [-0.005, 3.584, -7.873], [1.543, 6.22, -7.873], [3.079, 3.553, -7.84], [-1.526, 6.231, -7.777], [-3.083, 10.65, -7.286], [-4.612, 7.996, -7.272], [1.526, 2.671, -7.248], [-1.54, 13.311, -7.242], [-1.532, 2.675, -7.246], [-1.546, 8.021, -7.232], [1.534, 7.991, -7.228], [0.019, 5.335, -7.209], [-4.613, 7.997, -5.366], [-3.078, 10.653, -5.37], [-3.084, 5.327, -5.342], [-1.544, 8.01, -5.346], [-1.536, 2.67, -5.348], [0.009, 5.33, -5.332], [0.0, -0.006, -5.352], [1.533, 2.666, -5.351], [-1.541, 11.541, -4.728], [1.539, 0.887, -4.727], [-0.001, 8.889, -4.718], [-3.083, 8.886, -4.72], [1.543, 6.218, -4.708], [-1.539, 6.223, -4.72], [3.076, 3.553, -4.724], [0.001, 3.553, -4.711], [-1.538, 11.546, -2.831], [1.538, 0.888, -2.831], [0.0, 8.882, -2.831], [-3.077, 8.882, -2.831], [1.538, 6.217, -2.831], [-1.538, 6.217, -2.831], [3.077, 3.553, -2.831], [0.0, 3.553, -2.831], [-3.077, 12.434, -2.204], [0.0, 1.776, -2.204], [-1.538, 9.77, -2.204], [-4.615, 9.77, -2.204], [0.0, 7.105, -2.204], [-3.077, 7.105, -2.204], [1.538, 4.441, -2.204], [-1.538, 4.441, -2.204], [-3.077, 12.434, -0.317], [0.0, 1.776, -0.317], [-1.538, 9.77, -0.317], [-4.615, 9.77, -0.317], [0.0, 7.105, -0.317], [-3.077, 7.105, -0.317], [1.538, 4.441, -0.317], [-1.538, 4.441, -0.317], [-4.615, 7.993, 0.307], [-3.077, 10.658, 0.307], [-3.077, 5.329, 0.307], [-1.538, 7.993, 0.307], [-1.538, 2.664, 0.307], [0.0, 5.329, 0.307], [0.0, 0.0, 0.307], [1.538, 2.664, 0.307], [-4.615, 7.993, 2.2], [-3.077, 10.658, 2.2], [-3.077, 5.329, 2.2], [-1.538, 7.993, 2.2], [-1.538, 2.664, 2.2], [0.0, 5.329, 2.2], [0.0, 0.0, 2.2], [1.538, 2.664, 2.2], [-3.077, 12.434, 2.831], [0.0, 1.776, 2.831], [-1.538, 9.77, 2.831], [-4.615, 9.77, 2.831], [0.0, 7.105, 2.831], [-3.077, 7.105, 2.831], [1.538, 4.441, 2.831], [-1.538, 4.441, 2.831], [-3.068, 12.439, 4.711], [0.008, 1.781, 4.713], [-1.54, 9.777, 4.734], [-4.618, 9.77, 4.718], [-0.013, 7.108, 4.722], [-3.086, 7.102, 4.738], [1.538, 4.437, 4.708], [-1.538, 4.44, 4.721], [-1.541, 11.556, 5.364], [1.552, 0.889, 5.316], [-0.012, 8.876, 5.382], [-3.08, 8.887, 5.352], [1.526, 6.212, 5.316], [-1.544, 6.21, 5.365], [3.084, 3.563, 5.316], [0.003, 3.558, 5.356], [1.527, 6.196, 7.181], [3.101, 3.553, 7.192], [1.556, 0.886, 7.192], [-3.095, 8.891, 7.242], [-1.547, 11.574, 7.275], [-1.551, 6.189, 7.264], [0.028, 3.546, 7.256], [-0.028, 8.86, 7.298], [0.02, 0.052, 7.837], [-1.546, 2.659, 7.806], [-0.023, 10.664, 7.862], [1.587, 2.66, 7.799], [-3.084, 5.28, 7.864], [-3.081, 10.666, 7.901], [-1.585, 7.955, 7.898], [0.004, 5.322, 7.907], [4.632, 3.223, 9.71], [1.579, 7.402, 9.682], [-1.519, 2.866, 9.656], [-4.415, 8.016, 9.735], [1.753, 2.321, 9.646], [-2.042, 7.892, 9.744], [-3.103, 10.941, 9.83], [0.162, 5.545, 9.814], [1.704, 4.248, 10.817], [-1.418, 9.681, 10.898], [-4.761, 9.879, 10.91], [-1.719, 6.018, 10.941], [-2.475, 7.568, 13.244], [3.682, 2.32, 12.754], [1.008, 1.44, 13.842], [0.292, 8.005, 13.598], [-4.132, 10.249, 14.546], [-0.863, 4.656, 14.919], [-1.295, 11.638, 14.9], [1.295, 6.194, 14.158], [0.261, 2.336, 15.744], [-0.32, 9.159, 15.861], [3.039, 3.841, 16.18], [-2.431, 7.62, 16.281], [-2.073, 12.626, 16.73], [-1.52, 5.82, 17.233], [-4.15, 11.042, 17.108], [1.214, 7.361, 17.61], [-3.171, 8.722, 18.05], [2.484, 5.077, 18.636], [-0.427, 10.284, 18.489], [0.203, 3.876, 19.439], [0.515, 8.492, 19.391], [0.992, 2.193, 20.67], [-1.777, 7.309, 20.204], [3.728, 3.674, 20.883]]}}], "notes_on_the_results": {"notes": ["the search could add or remove atoms at the chemical potentials given, as if from a reservoir, and the interface energy includes what that gained; had the two crystals been their only source, with pure elements left over, the same cells would give 1.93 J/m², or less if those elements reacted in turn"]}, "run_times": ["structure search with the learned potential PET-MAD (177 atoms): 947 s on 16 vCPUs (AMD EPYC).", "r²SCAN relaxation in our DFT code (177 atoms): 508 s on 16 vCPUs (Intel Xeon).", "r²SCAN single point in our DFT code (177 atoms): 357 s on 16 vCPUs (Intel Xeon)."]}